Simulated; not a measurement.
{"formula": "Na2CaUS4", "space_group": "I-4m2", "property": "magnetic ordering temperature, exchange couplings and magnons", "method": {"name": "r²SCAN linear response, with a classical Monte Carlo", "program": "The DFT code and UppASD 6.0.2", "known_error": "Our tests had too few crystals with such spins to give its error."}, "notes": ["These values belong to the calculated collinear order, which may well not be the real one, and another order would have others.", "The spins are turned slightly, with all the electrons free to relax, and the energy is mapped on E = −Σ J e·e over pairs of unit vectors, so a positive J favours parallel spins.", "The response is on a k-mesh of 48 points, with 332 empty bands and a smearing of 0.05 eV.", "The Curie–Weiss temperature is much rougher than an ordering temperature, and can have the wrong sign where couplings compete.", "With the same couplings, quantum spins S would have mean-field and Curie–Weiss temperatures (S + 1)/S times as large as these classical ones.", "The remaining notes are on the crystal's structure and ground state.", "A partly filled 5f shell has several states in r²SCAN, and a calculation can end in one that is up to 0.1 eV per atom above the lowest, with another gap and another ranking of the magnetic orders.", "The ground state's moments on uranium are the spins alone, without the orbital moments that spin–orbit coupling brings. The real moments on uranium, and their order, may be quite different, or they may vanish.", "r²SCAN puts the filled 5f levels of uranium too high and the empty ones too low, so the real gap may be much wider than r²SCAN's.", "With spin–orbit coupling a gap in r²SCAN is usually too narrow, so it needn't be nearer the real one than the gap without.", "r²SCAN can choose the wrong magnetic order, or give one to a crystal that really has none."], "caution": "Some of these results are doubtful; see the notes after them.", "values": {"neel_temperature_K": null}, "structure": {"cell": {"a": 5.624, "c": 11.626}, "sites": [["Na", "2a", 0, 0, 0], ["Na", "2c", 0, 0.5, 0.25], ["Ca", "2b", 0, 0, 0.5], ["U", "2d", 0, 0.5, 0.75], ["S", "4e", 0, 0, 0.257], ["S", "4f", 0, 0.5, 0.5233]], "relaxed_in": "r²SCAN", "starting_structure": "a calculated one from the Alexandria database"}, "ground_state": {"method": "r²SCAN", "program": "dft", "energy_above_hull_meV_per_atom": 29, "magnetic_order": "antiferromagnetic", "kind_of_order_is_decided_in_this_method": false}, "notes_on_the_results": {"notes": ["Because of the f moments of U, none of the figures below is given as a value.", "In this calculation it is an insulator. Its spins are U 2.00 μB, with what they induce around them. Spin–orbit coupling is left out, and the functional describes the f moments of U badly, so what follows may be far from the truth.", "The chief couplings in meV, each with the first atom's number of such neighbours and how their spins lie: U–U +2.65 (1 at 5.62 Å, opposed), +1.37 (3 at 5.62 Å, parallel), +0.22 (2 at 7.04 Å, opposed), +0.13 (4 at 7.04 Å, half opposed), +0.05 (2 at 7.04 Å, opposed), −0.02 (4 at 7.95 Å, half opposed).", "All of one atom's couplings add up to: U +1.04 meV. In such a sum each counts as positive where it favours this order. The model fades them out between 7 and 14 Å, and each sum is of the faded ones, though the chief couplings are given whole. Pairs that the crystal's symmetry relates have different couplings in this order, which no Heisenberg model on a rigid lattice would give. The couplings are therefore averaged, and then add up to: U +2.86 meV. In the model, parallel spins lie 2.4 meV per spin below this order, with the structure held.", "Cooled in UppASD, the model ends in another collinear order, 2.4 meV per spin below this order. That gain is 63.0% of the cooled state's energy. In that state the U–U pairs at 5.62 Å that are opposed in this order have a mean cosine of +1.00, and the U–U pairs at 7.04 Å that are opposed in this order have a mean cosine of +1.00. That is for the averaged couplings. With those that were calculated, a small turn lowers this order's energy markedly, so a canted state or another order may lie lower.", "In a classical Monte Carlo (UppASD) the cooled state orders at 20 K, against 30 K in mean field. That state isn't the collinear order that was calculated. Couplings from small turns may not hold so far from the calculated order, so they suggest only that turning some spins would lower it. The Curie–Weiss temperature is +30 K for these classical spins.", "In our tests this response put near neighbours' couplings up to about 4 meV too far in favour of the order that it started from. With couplings as weak as these, that can decide whether the order is stable, and raise its temperature and its magnons' energies and speeds.", "The remaining notes are on the crystal's structure and ground state.", "The ground state's band edges weren't searched for again with spin–orbit coupling, so its gap with that may be too wide.", "Its orders lie further apart than couplings of spins could put them, mostly by their fillings of the 5f orbitals, so the order is in doubt."]}, "run_times": {"this_property": ["r²SCAN single point (32 atoms, 24 k-points, spin-polarised, light settings): 56 s on 16 vCPUs (Intel Xeon).", "r²SCAN single point with exchange couplings (32 atoms, 48 k-points, spin-polarised): 26 min on 32 vCPUs (Intel Xeon).", "UppASD, classical Heisenberg Monte Carlo temperature scan with the model's ground state (4 spins and 124 couplings per cell, supercells of some thousands of spins): 40 s on 16 vCPUs (Intel Xeon).", "Together these used 14 vCPU-hours."]}}